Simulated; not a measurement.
{"material": "NbRuP", "space_group": "Pnma (62)", "method": "Plane-wave PAW DFT in our DFT code, on a perfect, fully ordered crystal, which may really be disordered, or stable only at another pressure or temperature. The main method, r²SCAN, relaxed it at 0 K within its space group, and searched its primitive cell for a lower electronic or magnetic state. Its Fermi surface is in r²SCAN, PBEsol, LAK (the meta-GGA of Lebeda, Aschebrock and Kümmel), HSE06 and r²SCAN with spin–orbit coupling, all from that structure and any moments, with no further search. Spin–orbit coupling is left out unless it's named. The interpolated bands were cut into sheets at a row of energies, for a thermal mean at 295 K, and Chambers's formula was summed over the electrons' semiclassical orbits on them, without magnetic breakdown. Except in any section on phonons, the scattering isn't calculated. Every state is assumed to have either the same mean free path λ or the same relaxation time, whose size then cancels from the weak-field Hall coefficient.", "definitions": "The Hall tensor R is that of E = (R B) × J, and is negative for electrons. Its mean is a third of its trace. The Hall density is 1/|eR|, from that mean, and counts the carriers only for a single round pocket. ρλ is the resistivity times an equal path, and its mean is that of the mean conductivity. The Hall mobility is the size of the mean R over the mean resistivity, so in an anisotropic metal it mixes directions. It's left out where the anisotropy is extreme, or puts it above the mobility for every choice of axes. The ballistic conductance is per area of the named plane. x lies along a, y in the plane of a and b, and z at right angles to both.", "tests": "Our tests, as shares of a Hall tensor's largest component (or of 0.5e-10 m³/C, if that is more), for assumed scattering: in the main method, finer meshes and sheets moved about 4,000 metals' tensors at 0 K by a median 0.3%, about one in 100 by over 10%, and the worst by 56%. Our own sum over the triangles stands in for the orbits where the usual sheets failed, where ρλ differs over tenfold between directions, or where the tensors at 0 and 295 K lie very far apart. In PBEsol, VASP with BoltzTraP2 repeated 131 cells of up to 8 atoms within a median 2.5% for equal paths and 5% for equal times, though a tenth were over about 20% off, and the worst 73%. The finer settings moved the mean transverse magnetoresistance at 100 T nm by a median 0.3% of itself and up to 20%, where it's over 0.001%. HSE06's k-mesh is twice as coarse as the others', and neither it nor the phonons' meshes were tested.", "lab_check": "Our Hall coefficients missed their lab check, which was fixed beforehand for equal paths. In 15 nonmagnetic compounds at room temperature, two of them silicides and none an aluminide, the main method's differed from the measured ones by a median 59%, with one sign wrong, and 5 of 14 elements' signs were wrong too. For equal times the compounds' differed by 57%, with no sign wrong. With the phonons' own scattering they differed by 39%, with no sign wrong, in the 14 that gave a value. Most of the measurements are of films or were read off figures, and three doubtful ones were left out. Other studies of three of our worst misses, which we looked for only afterwards, differ from those used by up to tenfold and lie nearer to ours, so these figures may overstate our errors up to twofold.", "series": ["Crystals in Pnma with 4 P, 4 Ru and 4 X in the primitive cell: Hall coefficients", "Crystals in Pnma with 4 Nb, 4 P and 4 X in the primitive cell: Hall coefficients"], "doubts": ["Some of these results are doubtful; see the notes after them."], "with_the_phonons'_scattering": "Its phonons weren't calculated, so its stability is unchecked too.", "Hall_coefficient_at_295_K_for_assumed_scattering_1e-10_m3_C": {"r²SCAN": {"equal_mean_free_paths": {"field along a": 10.4, "field along b": -5.92, "field along c": -7.45, "mean": -0.978}, "equal_relaxation_times": {"field along a": -0.009, "field along b": -10.8, "field along c": -12.2, "mean": -7.67}}, "PBEsol": {"equal_mean_free_paths": {"field along a": 10.1, "field along b": -6.38, "field along c": -7.38, "mean": -1.22}, "equal_relaxation_times": {"field along a": -0.344, "field along b": -11.3, "field along c": -12.8, "mean": -8.12}}, "LAK": {"equal_mean_free_paths": {"field along a": 9.05, "field along b": -5.13, "field along c": -7.72, "mean": -1.27}, "equal_relaxation_times": {"field along a": -0.825, "field along b": -9.69, "field along c": -11.8, "mean": -7.43}}, "HSE06": {"equal_mean_free_paths": {"field along a": 7.84, "field along b": -4.3, "field along c": -9.85, "mean": -2.1}, "equal_relaxation_times": {"field along a": -1.37, "field along b": -8.2, "field along c": -12.7, "mean": -7.43}}, "r²SCAN with spin–orbit coupling": {"equal_mean_free_paths": {"field along a": 11.9, "field along b": -6.14, "field along c": -8.25, "mean": -0.822}, "equal_relaxation_times": {"field along a": 1.54, "field along b": -12.0, "field along c": -13.1, "mean": -7.84}}}, "its_mean_for_equal_paths": {"sign": "All 5 methods with a value have it negative, though they share that assumption.", "range_across_methods_1e-10_m3_C": 1.28, "as_percent_of_their_mean_size": 100.0}, "from_that_mean": {"PBEsol": {"sign": "as of electrons", "Hall_density_1e22_per_cm3": 5.11, "Hall_density_per_atom": 0.72, "Hall_mobility_for_each_nm_of_path_cm2_V_s": 0.313}, "LAK": {"sign": "as of electrons", "Hall_density_1e22_per_cm3": 4.93, "Hall_density_per_atom": 0.694, "Hall_mobility_for_each_nm_of_path_cm2_V_s": 0.304}, "HSE06": {"sign": "as of electrons", "Hall_density_1e22_per_cm3": 2.97, "Hall_density_per_atom": 0.418, "Hall_mobility_for_each_nm_of_path_cm2_V_s": 0.468}}, "by_band_in_r²SCAN_for_equal_paths": {"about": "The bands near the Fermi level, upwards in energy, but for those with next to no part. Two that a screw axis sticks together on a face of the zone count as one.", "bands": [{"percent_of_the_conductivity": 46.5, "part_of_the_mean_Hall_coefficient_1e-10_m3_C": 15.0}, {"percent_of_the_conductivity": 53.5, "part_of_the_mean_Hall_coefficient_1e-10_m3_C": -16.0}]}, "magnetoresistance": {"about": "The rise of the resistivity in a field, in % and to no finer than 0.001, for equal paths. It depends only on the field times the path. A mean is over fields and currents along x, y and z. These values have no lab check.", "transverse_mean": {"r²SCAN": {"100 T nm": 2.0, "1000 T nm": 69.0}, "PBEsol": {"100 T nm": 2.1, "1000 T nm": 69.0}, "LAK": {"100 T nm": 2.0, "1000 T nm": 70.0}, "HSE06": {"100 T nm": 1.9, "1000 T nm": 73.0}, "r²SCAN with spin–orbit coupling": {"100 T nm": 2.2, "1000 T nm": 72.0}}, "longitudinal_mean": {"r²SCAN": {"100 T nm": 0.72, "1000 T nm": 12.0}, "PBEsol": {"100 T nm": 0.75, "1000 T nm": 12.0}, "LAK": {"100 T nm": 0.68, "1000 T nm": 12.0}, "HSE06": {"100 T nm": 0.56, "1000 T nm": 11.0}, "r²SCAN with spin–orbit coupling": {"100 T nm": 0.55, "1000 T nm": 11.0}}, "in_r²SCAN_at_100_T_nm": {"field along x": {"current along x": 0.53, "current along y": 1.6, "current along z": 2.5}, "field along y": {"current along x": 1.6, "current along y": 0.49, "current along z": 1.9}, "field along z": {"current along x": 2.9, "current along y": 1.8, "current along z": 1.1}}}, "Fermi_surface": {"r²SCAN": {"rho_lambda_1e-16_ohm_m2": {"along a": 37.3, "along b": 32.2, "along c": 64.7, "mean": 40.9}, "mean_speed_1e5_m_s": 3.21, "ballistic_conductance_1e15_S_m2": {"(001)": 0.136, "(100)": 0.19, "(010)": 0.207, "(110)": 0.211, "(101)": 0.172, "(011)": 0.198, "(111)": 0.199}}, "PBEsol": {"rho_lambda_1e-16_ohm_m2": {"along a": 36.0, "along b": 30.1, "along c": 62.7, "mean": 39.0}, "mean_speed_1e5_m_s": 2.99, "ballistic_conductance_1e15_S_m2": {"(001)": 0.142, "(100)": 0.199, "(010)": 0.22, "(110)": 0.223, "(101)": 0.178, "(011)": 0.211, "(111)": 0.21}}, "LAK": {"rho_lambda_1e-16_ohm_m2": {"along a": 37.9, "along b": 33.2, "along c": 64.3, "mean": 41.7}, "mean_speed_1e5_m_s": 3.26, "ballistic_conductance_1e15_S_m2": {"(001)": 0.135, "(100)": 0.186, "(010)": 0.201, "(110)": 0.205, "(101)": 0.169, "(011)": 0.193, "(111)": 0.194}}, "HSE06": {"rho_lambda_1e-16_ohm_m2": {"along a": 40.3, "along b": 36.9, "along c": 67.2, "mean": 44.9}, "mean_speed_1e5_m_s": 3.88, "ballistic_conductance_1e15_S_m2": {"(001)": 0.126, "(100)": 0.174, "(010)": 0.184, "(110)": 0.188, "(101)": 0.159, "(011)": 0.177, "(111)": 0.178}}, "r²SCAN with spin–orbit coupling": {"rho_lambda_1e-16_ohm_m2": {"along a": 37.6, "along b": 32.7, "along c": 67.6, "mean": 41.7}, "mean_speed_1e5_m_s": 3.12, "ballistic_conductance_1e15_S_m2": {"(001)": 0.13, "(100)": 0.187, "(010)": 0.203, "(110)": 0.207, "(101)": 0.169, "(011)": 0.195, "(111)": 0.195}}}, "at_0_K": {"Hall_coefficient_1e-10_m3_C": {"r²SCAN": {"equal_mean_free_paths": {"field along a": 11.2, "field along b": -7.9, "field along c": -7.42, "mean": -1.36}, "equal_relaxation_times": {"field along a": 0.04, "field along b": -12.8, "field along c": -12.5, "mean": -8.39}}, "LAK": {"equal_mean_free_paths": {"field along a": 7.0, "field along b": -6.63, "field along c": -7.74, "mean": -2.46}, "equal_relaxation_times": {"field along a": -2.55, "field along b": -11.1, "field along c": -12.0, "mean": -8.53}}, "HSE06": {"equal_mean_free_paths": {"field along a": 5.98, "field along b": -4.83, "field along c": -9.96, "mean": -2.94}, "equal_relaxation_times": {"field along a": -2.79, "field along b": -8.79, "field along c": -12.9, "mean": -8.17}}, "r²SCAN with spin–orbit coupling": {"equal_mean_free_paths": {"field along a": 12.9, "field along b": -8.36, "field along c": -8.32, "mean": -1.25}, "equal_relaxation_times": {"field along a": 2.15, "field along b": -14.1, "field along c": -13.3, "mean": -8.4}}}, "largest_change_of_a_component_with_finer_meshes_and_sheets_in_r²SCAN": {"equal_mean_free_paths": {"1e-10_m3_C": 0.021, "percent_of_the_largest_component": 0.2}, "equal_relaxation_times": {"1e-10_m3_C": 0.028, "percent_of_the_largest_component": 0.2}}}, "copper_calculated_likewise": {"Hall_coefficient_at_295_K_1e-10_m3_C": {"with_the_phonons'_scattering": {"r²SCAN": -0.399, "PBEsol": -0.389, "RPBE": -0.477}, "equal_mean_free_paths": {"r²SCAN": -0.357, "PBEsol": -0.358, "LAK": -0.35, "HSE06": -0.375}, "equal_relaxation_times": {"r²SCAN": -0.452, "PBEsol": -0.453, "LAK": -0.444, "HSE06": -0.472}}, "transverse_magnetoresistance_at_100_T_nm_percent": {"r²SCAN": 0.027, "PBEsol": 0.027, "LAK": 0.027, "HSE06": 0.028}}, "structure_in_r²SCAN": {"conventional_cell": {"lengths_A": [6.3428, 3.7189, 7.1666], "angles_deg": [90.0, 90.0, 90.0]}, "primitive_vectors_A": [[6.3428, 0.0, 0.0], [0.0, 3.7189, 0.0], [0.0, 0.0, 7.1666]], "fractional_sites": [["Nb", 0.024, 0.25, 0.1721], ["Nb", 0.476, 0.75, 0.6721], ["Nb", 0.976, 0.75, 0.8279], ["Nb", 0.524, 0.25, 0.3279], ["Ru", 0.1448, 0.25, 0.5626], ["Ru", 0.3552, 0.75, 0.0626], ["Ru", 0.8552, 0.75, 0.4374], ["Ru", 0.6448, 0.25, 0.9374], ["P", 0.27, 0.25, 0.8758], ["P", 0.23, 0.75, 0.3758], ["P", 0.73, 0.75, 0.1242], ["P", 0.77, 0.25, 0.6242]]}, "notes_on_the_results": {"doubts": ["In r²SCAN its bands' parts of the mean Hall coefficient for equal paths nearly cancel, so unequal scattering could change even its sign.", "In r²SCAN its ρλ differs 2-fold between directions, so a polycrystal's Hall coefficient can lie far from this mean."]}, "run_times": ["r²SCAN relaxation of the crystal, with a search for lower electronic states, in our DFT code (12 atoms): 324 s on 32 vCPUs (Intel Xeon).", "r²SCAN Fermi sheets at 295 K, with their orbits in a magnetic field, in our DFT code (12 atoms): 106 s on 16 vCPUs (AMD EPYC).", "r²SCAN Fermi sheets at 0 K, with their orbits in a magnetic field, in our DFT code, 2 runs (12 atoms): 24 to 48 s each on 16 vCPUs (AMD EPYC).", "PBEsol Fermi sheets at 295 K, with their orbits in a magnetic field, in our DFT code (12 atoms): 202 s on 16 vCPUs (AMD EPYC).", "LAK Fermi sheets at 295 K, with their orbits in a magnetic field, in our DFT code (12 atoms): 97 s on 16 vCPUs (AMD EPYC).", "LAK Fermi sheets at 0 K, with their orbits in a magnetic field, in our DFT code (12 atoms): 60 s on 16 vCPUs (AMD EPYC 9755).", "HSE06 Fermi sheets at 295 K, with their orbits in a magnetic field, in our DFT code (12 atoms): 136 s on 16 vCPUs (AMD EPYC).", "HSE06 Fermi sheets at 0 K, with their orbits in a magnetic field, in our DFT code (12 atoms): 129 s on 16 vCPUs (Intel Xeon).", "r²SCAN with spin–orbit coupling Fermi sheets at 295 K, with their orbits in a magnetic field, in our DFT code (12 atoms): 312 s on 16 vCPUs (AMD EPYC 9755).", "r²SCAN with spin–orbit coupling Fermi sheets at 0 K, with their orbits in a magnetic field, in our DFT code (12 atoms): 305 s on 16 vCPUs (Intel Xeon)."]}